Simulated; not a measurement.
{"formula": "SrAlBi", "space_group": "Pnma", "property": "relaxed structure and formation energy", "method": {"name": "r²SCAN+rVV10", "program": "our DFT code"}, "notes": ["The values with spin–orbit coupling rest on a further run, with no atom moved. All the others leave it out. In our tests on six compounds, our DFT code and VASP differed by 0.01 eV per atom on average in the coupling's effect on the formation energy.", "The hull is built from a list of measured and predicted phases of these elements, in the same method. Most of those were relaxed by a learned potential and then loosely by DFT, which in a few left the potential's cell as it was.", "Without spin–orbit coupling, which lowers free atoms of Tl, Pb, Bi and Po, the cohesive energy is too high.", "The formation energy is relative to fcc Sr (ferromagnetic in r²SCAN+rVV10, unlike the real metal; the moments lower that metal by about 8 meV per Sr atom), fcc Al and rhombohedral Bi.", "Our list of phases has no other structure of this formula, so none was compared."], "caution": "Some of these results are doubtful; see the notes after them.", "structure": {"cell": {"a": 8.229, "b": 4.892, "c": 9.462}, "sites": [["Sr", "4c", 0.1231, 0.25, 0.1758], ["Al", "4c", 0.4949, 0.25, 0.9371], ["Bi", "4c", 0.1622, 0.25, 0.8276]], "relaxed_in": "r²SCAN+rVV10", "before_relaxation": {"source": "a guess, made by putting other elements into a known structure and scaling its cell", "space_group": "Pnma", "cell": {"a": 8.118, "b": 4.871, "c": 10.001}, "sites": [["Sr", "4c", 0.1477, 0.25, 0.169], ["Al", "4c", 0.4886, 0.25, 0.9297], ["Bi", "4c", 0.1411, 0.25, 0.8339]]}}, "values": {"formation_energy_eV_per_atom": -0.593, "energy_above_hull_meV_per_atom": 111, "cohesive_energy_eV_per_atom": 3.34, "band_gap_eV": 0.0, "states_at_fermi_level_per_eV_per_atom": 0.16, "unenhanced_sommerfeld_coefficient_mJ_per_K2_per_mol_of_atoms": 0.38, "density_g_per_cm3": 5.64, "volume_Å3_per_atom": 31.74, "magnetic_order": "none", "formation_energy_with_spin_orbit_eV_per_atom": -0.581, "band_gap_with_spin_orbit_eV": 0.0, "states_at_fermi_level_with_spin_orbit_per_eV_per_atom": 0.16, "dimensions_of_bonding": 3, "is_polar": false, "nearest_neighbours_Å": {"Al–Al": 2.72, "Al–Bi": 2.86, "Sr–Bi": 3.31}, "neighbours": {"Sr": "5 Bi (1 at 3.31, 2 at 3.34 and 2 at 3.39 Å) and 4 Al (2 at 3.61, 1 at 3.80 and 1 at 3.81 Å)", "Al": "2 Al at 2.72 Å, 2 Bi at 2.86 and 2.93 Å and 4 Sr (2 at 3.61, 1 at 3.80 and 1 at 3.81 Å)", "Bi": "2 Al at 2.86 and 2.93 Å (140° apart) and 5 Sr (1 at 3.31, 2 at 3.34 and 2 at 3.39 Å)"}, "lowest_mixture_of_other_formulas": [{"formula": "Sr3AlBi3", "space_group": "Cmce", "share_of_atoms": 0.778, "formation_energy_eV_per_atom": -0.906, "structure_is_by_analogy": true}, {"formula": "Al", "share_of_atoms": 0.222}], "energy_above_that_mixture_meV_per_atom": 111}, "notes_on_the_results": {"notes": ["DFT reaches this structure both by itself and after a learned potential has taken the relaxation's first steps. No distortion of lower symmetry was looked for, except any that an order of spins or orbitals brings, so the crystal may be unstable against one.", "The states at the Fermi level are averaged over about 0.1 eV. Its bands overlap so little that this average may be what gives it most of them, so they and the Sommerfeld coefficient are only rough.", "No moments survive from a start with parallel spins.", "It has no gap, as the valence and conduction bands overlap, by at least 0.18 eV.", "With spin–orbit coupling it has no gap, as the valence and conduction bands overlap by at least 0.12 eV. Without it there is none, as they overlap by at least 0.18 eV. The two overlaps come from different k-points, so a change in them needn't all be the coupling's.", "Its bands, in r²SCAN+rVV10, touch or overlap only slightly, and that functional can close a real gap."], "on_the_method": {"known_error": "On compounds with a large volume per atom in our tests, it missed measured formation enthalpies by 0.06 eV per atom and volumes by 1.7% on average. Its competing phases and elements may have used any of our builds. Put on one zero, their energies agreed within 0.13 meV per atom in nine of ten, but about one magnetic run in fifty ended in another state."}}, "run_times": {"relaxation_and_ground_state": ["The learned potential PET-MAD, first guess at the structure, which DFT may not use (12 atoms): 16 s on 4 vCPUs (AMD EPYC).", "Our DFT code, r²SCAN+rVV10 single point, 3 runs (12 atoms): from 10 s (90 k-points, light settings) to 21 s (45 k-points, spin-polarised) on 4 vCPUs, summing to 49 s.", "Our DFT code, r²SCAN+rVV10 single point, 2 runs (12 atoms): 7 s (240 k-points) and 7 s (90 k-points, spin-polarised, light settings) on 16 vCPUs (AMD EPYC).", "Our DFT code, r²SCAN+rVV10 relaxation, 3 runs (12 atoms): from 9 s to 15 s (both of those: 54 k-points, 6 steps) on 16 vCPUs (AMD EPYC), summing to 35 s.", "Our DFT code, r²SCAN+rVV10 single point with band energies, 4 runs (12 atoms, 128 k-points): from 10 s (bands at 55 k-points) to 17 s (bands at 363 k-points) on 16 vCPUs (AMD EPYC), summing to 49 s.", "Our DFT code, r²SCAN+rVV10 single point with density of states (12 atoms, 54 k-points, 432-point k-mesh for the density of states): 12 s on 16 vCPUs (AMD EPYC).", "Our DFT code, r²SCAN+rVV10+SOC single point with density of states (12 atoms, 54 k-points, 432-point k-mesh for the density of states): 2.4 min on 16 vCPUs (AMD EPYC).", "Our DFT code, r²SCAN+rVV10+SOC single point with band energies (12 atoms, 54 k-points, bands at 14 k-points): 15 s on 16 vCPUs (AMD EPYC).", "Together these used 76 vCPU-minutes."]}}